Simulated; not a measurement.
{"formula": "Y3Al5O12", "space_group": "Ia-3d", "property": "a dopant's or impurity's charge states, levels and formation energy", "of": {"defect": "Sr on Y's site"}, "series": ["Guests on Y's site in Y3Al5O12 (Ia-3d)", "Sr on Y's site in different crystals"], "results": {"r²SCAN": {"method": {"name": "r²SCAN supercell at one k-point, searched from several starting structures in PBEsol, corrected for its size, and set against HSE06's band edges, with the energies of the states that are stable or nearly so from a larger supercell of 160 atoms", "program": "VASP 6.6.1 for the supercells and the alignment of the band edges, and our DFT code for the host's permittivities, gap in HSE06 and competing phases, with our own scripts for the search, the relaxations and the size correction", "known_error": "As it's run here, 23 levels of single acceptors were 0.20 eV from measured ones on average, or 48% of their mean depth, and mostly too deep. It gave no value for 1 more, which may be the harder ones. The tests of the method as it's run here weren't blind: the calculation, and our rules for which values count, were refined after results on those cases had been seen, though nothing was fitted to them. With earlier builds and no larger supercell, a blind test missed our pass mark on 15 acceptors, whose depths were 0.20 eV from measured ones on average (75% of the mean depth), and mostly too large. Localised holes have come out as much as 0.8 eV too deep, which for Zn in Ga₂O₃ was 108% of the measured depth. Formation energies were checked only for 8 interstitial 3d metals in Si, and were 0.43 eV (16%) from measured ones on average, and mostly too low.", "formation_energies": "They are VASP's, all raised by 0.01 eV, which is our DFT code's difference from it on single points at a charge of −1, each with its own elements. That is because VASP's PAW files here are lighter."}, "values": {"host_band_gap_in_HSE06_eV": 6.25, "stable_charges": [0, -1], "further_charges_may_be_stable": true, "transition_levels": [{"charges": "0/-1", "rests_on": "the carrier's orbital in the distorted cell without it, which avoids self-interaction", "above_valence_band_eV": 1.4, "below_conduction_band_eV": 4.86, "kind": "hole localised at the defect"}], "formation_energy_with_fermi_level_at_valence_band_top_eV": {"0": 1.99, "-1": 3.39}, "formation_energy_with_fermi_level_in_mid_gap_eV": 0.26, "growth_for_these_energies": {"favours_the_defect": "most", "chemical_potentials_from_elements_at_0_K_eV": {"Sr": -5.14, "Y": -8.05}, "in_equilibrium_with": ["O₂ gas at 1000 K and 1 bar", "solid SrAl₂O₄ from the Materials Project", "solid YAlO₃ from the Materials Project"]}, "unpaired_electrons": {"0": 1, "-1": 0}, "capture_of_a_carrier": {"charge_before": 0, "captures": "electron", "zero_phonon_line_eV": 4.86, "mean_phonon_energy_meV": 67, "huang_rhys_factor": 18.3, "classical_barrier_to_nonradiative_capture_eV": 2.69, "emission_peak_if_radiative_eV": 3.63, "emission_width_at_300_K_eV": 0.73}}, "bader_charges": {"method": "Bader's partition of r²SCAN's density in our DFT code, on VASP's structures and spins, in units of e. They are usually much smaller than formal charges.", "by_the_cell's_charge": {"+3": {"guest": 1.62, "atom_that_it_replaces": 2.25, "nearest_neighbours": [{"element": "O", "count": 8, "mean_charge": -1.44, "in_the_perfect_crystal": -1.64}]}, "−1": {"guest": 1.58, "atom_that_it_replaces": 2.25, "nearest_neighbours": [{"element": "O", "count": 8, "mean_charge": -1.65, "in_the_perfect_crystal": -1.64}]}}}, "second_code": {"method": "Our DFT code repeated the stable states in r²SCAN as single points on VASP's structures and spins, with its own PAW files and its own energies of the elements. It then searched each for a lower electronic state, with the spin free and the atoms held. The structures, the band edges, any change in a larger supercell and any hydrogen-like estimate are taken from the first calculation, so those aren't checked. For a localised carrier only the closed shell at its structure was repeated, since its energy is taken from that.", "levels_above_valence_band": {"(0/−1)": {"VASP_eV": 1.4, "dft_eV": 1.39, "difference_as_percent_of_the_gap": -0.1}}, "formation_energy_from_the_elements_in_mid_gap": {"VASP_eV": 3.16, "dft_eV": 3.17, "difference_as_percent": 0.4}, "search_by_charge": {"+3": "It found no state more than 0.05 eV lower.", "−1": "It found no state more than 0.05 eV lower."}}}, "HSE06": {"method": {"name": "HSE06 supercell at one k-point, with the atoms relaxed from where r²SCAN left them after a search in PBEsol, and also from where the other hybrid did, and corrected for its size, with r²SCAN's changes of energy in a larger supercell of 160 atoms", "program": "Our DFT code, after the semilocal runs in VASP 6.6.1, with our own scripts for the search, the relaxations and the size correction", "known_error": "As it's run here, 22 levels of single acceptors were 0.12 eV from measured ones on average, or 29% of their mean depth. It gave no value for 2 more, which may be the harder ones. The tests of the method as it's run here weren't blind: the calculation, and our rules for which values count, were refined after results on those cases had been seen, though nothing was fitted to them. It usually binds a localised hole less deeply than the study in r²SCAN does."}, "values": {"host_band_gap_eV": 6.28, "stable_charges": [1, -1], "further_charges_may_be_stable": true, "transition_levels": [{"charges": "+1/-1", "above_valence_band_eV": 0.87, "below_conduction_band_eV": 5.42}]}}, "DD-RSH-CAM": {"method": {"name": "DD-RSH-CAM supercell at one k-point, with the atoms relaxed from where r²SCAN left them after a search in PBEsol, and corrected for its size, with r²SCAN's changes of energy in a larger supercell of 160 atoms", "program": "Our DFT code, after the semilocal runs in VASP 6.6.1, with our own scripts for the search, the relaxations and the size correction", "known_error": "As it's run here, 20 levels of single acceptors were 0.53 eV from measured ones on average, or 122% of their mean depth, and mostly too deep. We count that as a miss. It gave no value for 4 more, which may be the harder ones. The tests of the method as it's run here weren't blind: the calculation, and our rules for which values count, were refined after results on those cases had been seen, though nothing was fitted to them. Localised holes have come out over 1 eV too deep, which for Li in MgO is over 150% of the measured depth."}, "values": {"host_band_gap_eV": 8.08, "stable_charges": [1, 0, -1], "further_charges_may_be_stable": true, "transition_levels": [{"charges": "+1/0", "above_valence_band_eV": 2.05, "below_conduction_band_eV": 6.03}, {"charges": "0/-1", "above_valence_band_eV": 2.12, "below_conduction_band_eV": 5.96}], "capture_of_a_carrier": {"charge_before": 0, "captures": "electron", "zero_phonon_line_eV": 5.96, "relaxation_energy_eV": 1.45, "mean_phonon_energy_meV": 68, "huang_rhys_factor": 21.4, "classical_barrier_to_nonradiative_capture_eV": 3.48, "emission_peak_if_radiative_eV": 4.5, "emission_width_at_300_K_eV": 0.8}}}}, "formation_energy_from_the_elements_in_mid_gap": {"about": "The guest comes from its element at 0 K, and any atom that it replaces returns to its own, so no compound limits their chemical potentials. The Fermi level is in the middle of HSE06's gap, and each method has its own lowest charge there. The elements have r²SCAN's structures and magnetic orders in each method, but for weak moments and moves worth under 0.05 eV, and any change that r²SCAN found in a larger supercell is added in each. Unless it's noted otherwise, the r²SCAN and rev-vdW-DF2 values are VASP's, shifted by our DFT code's difference from it on single points in r²SCAN. The HSE06 value comes from the same code and supercells as its levels, with no dispersion forces. The rev-vdW-DF2 value comes from single points in VASP on r²SCAN's structures and spins, at each charge within 0.5 eV of the lowest in r²SCAN. HSE06's and rev-vdW-DF2's formation energies haven't been checked against measurements. HSE06's value rests on elemental Y, and a hybrid is poorly suited to a metal with partly filled d bands.", "r²SCAN": {"program": "VASP, shifted towards our DFT code", "charge": -1, "energy_eV": 3.17}, "HSE06": {"program": "our DFT code", "charge": -1, "energy_eV": 3.25, "by_charge_with_fermi_level_at_valence_band_top_eV": {"+1": 4.66, "−1": 6.39}}, "rev-vdW-DF2": {"program": "VASP, shifted towards our DFT code", "charge": -1, "energy_eV": 2.96}, "agreement": {"on_the_sign": "they agree", "spread_eV": 0.29, "spread_as_percent_of_the_mean_size": 9}}, "explaining_quantities": {"about": "These are for the first supercell, and the charges that came out stable, except those whose energy is only an estimate. Each functional relaxes from the last one's structure, and stops once it's predicted to gain under 8 meV more (16 in r²SCAN, after its first step), so distances may be a few hundredths of an Å off its own minimum, or still the last one's. One k-point can split bonds that should be equal, by as much as 6% for a soft centre in a narrow gap, and so a splitting of that size doesn't show a real distortion. A guest's move off its site may be false too. Orbitals are Kohn–Sham ones at the supercell's one k-point, which misses the band edges, and count from that functional's own valence-band top with no correction for the cell's charge, so they aren't transition levels. The nearest atoms needn't all be bonded.", "host_band_edges_on_r²SCAN's_structure_with_the_mean_potentials_aligned": {"r²SCAN": {"valence_band_top_eV": 0.0, "conduction_band_bottom_eV": 5.12}, "HSE06": {"valence_band_top_eV": -0.83, "conduction_band_bottom_eV": 5.42}}, "host_static_permittivity_in_r²SCAN_principal_values": [11.2, 11.2, 11.2], "r²SCAN": {"moments_and_shares": "within VASP's atomic spheres", "nearest_atoms_of_the_replaced_atom_Å": {"O": [2.31, 2.31, 2.31, 2.31, 2.44, 2.44, 2.44, 2.44]}, "by_charge": {"+3": {"is_settled": false, "nearest_atoms_Å": {"O": [2.38, 2.42, 2.45, 2.5, 2.52, 2.55, 2.62, 2.85]}, "guest_off_its_site_Å": 0.09, "largest_move_of_a_host_atom_Å": 0.89, "the_cell's_moment_μB": 0, "highest_filled_orbital": {"eV": -0.02, "percent_on_the_guest": 1}, "lowest_empty_orbital": {"eV": 3.06, "percent_on_the_guest": 3}}, "0": {"nearest_atoms_Å": {"O": [2.42, 2.42, 2.52, 2.52, 2.53, 2.53, 2.54], "Al": [2.98]}, "guest_off_its_site_Å": 0.03, "largest_move_of_a_host_atom_Å": 0.2, "percent_of_the_trapped_carrier_on_the_guest": 5}, "-1": {"no_atom_moved_in_this_functional": true, "nearest_atoms_Å": {"O": [2.44, 2.44, 2.44, 2.44, 2.55, 2.55, 2.55, 2.55], "Al": [3.01, 3.01]}, "guest_off_its_site_Å": 0.0, "largest_move_of_a_host_atom_Å": 0.13, "the_cell's_moment_μB": 0, "highest_filled_orbital": {"eV": 0.18, "percent_on_the_guest": 3}, "lowest_empty_orbital": {"eV": 5.4, "percent_on_the_guest": 1}}}}, "HSE06": {"moments_and_shares": "Hirshfeld's and Voronoi's, in our DFT code", "nearest_atoms_of_the_replaced_atom_Å": {"O": [2.3, 2.3, 2.31, 2.31, 2.44, 2.44, 2.44, 2.44]}, "by_charge": {"+3": {"is_settled": false, "nearest_atoms_Å": {"O": [2.37, 2.42, 2.46, 2.5, 2.52, 2.56, 2.63, 2.88]}, "guest_off_its_site_Å": 0.08, "largest_move_of_a_host_atom_Å": 0.91, "the_cell's_moment_μB": 0, "highest_filled_orbital": {"eV": -0.04, "percent_on_the_guest": 1}, "lowest_empty_orbital": {"eV": 5.2, "percent_on_the_guest": 4}}, "+1": {"nearest_atoms_Å": {"O": [2.42, 2.42, 2.49, 2.53, 2.55, 2.55, 2.92]}, "guest_off_its_site_Å": 0.05, "largest_move_of_a_host_atom_Å": 0.76, "the_cell's_moment_μB": 0, "highest_filled_orbital": {"eV": 0.05, "percent_on_the_guest": 2}, "lowest_empty_orbital": {"eV": 5.58, "percent_on_the_guest": 4}}, "-1": {"nearest_atoms_Å": {"O": [2.43, 2.43, 2.43, 2.43, 2.54, 2.54, 2.55, 2.55], "Al": [3.01, 3.01]}, "guest_off_its_site_Å": 0.0, "largest_move_of_a_host_atom_Å": 0.13, "the_cell's_moment_μB": 0, "highest_filled_orbital": {"eV": 0.15, "percent_on_the_guest": 2}, "lowest_empty_orbital": {"eV": 6.59, "percent_on_the_guest": 1}}}}, "DD-RSH-CAM": {"moments_and_shares": "Hirshfeld's and Voronoi's, in our DFT code", "nearest_atoms_of_the_replaced_atom_Å": {"O": [2.3, 2.3, 2.3, 2.3, 2.46, 2.46, 2.46, 2.46]}, "by_charge": {"+3": {"is_settled": false, "nearest_atoms_Å": {"O": [2.38, 2.41, 2.48, 2.52, 2.54, 2.56, 2.65, 2.88]}, "guest_off_its_site_Å": 0.08, "largest_move_of_a_host_atom_Å": 0.91, "the_cell's_moment_μB": 0, "highest_filled_orbital": {"eV": -0.05, "percent_on_the_guest": 1}, "lowest_empty_orbital": {"eV": 7.46, "percent_on_the_guest": 5}}, "+1": {"nearest_atoms_Å": {"O": [2.41, 2.42, 2.5, 2.54, 2.57, 2.57, 2.92]}, "guest_off_its_site_Å": 0.05, "largest_move_of_a_host_atom_Å": 0.78, "the_cell's_moment_μB": 0, "highest_filled_orbital": {"eV": 0.05, "percent_on_the_guest": 2}, "lowest_empty_orbital": {"eV": 7.8, "percent_on_the_guest": 4}}, "0": {"nearest_atoms_Å": {"O": [2.37, 2.41, 2.42, 2.52, 2.53, 2.55, 2.56, 2.56]}, "guest_off_its_site_Å": 0.05, "largest_move_of_a_host_atom_Å": 0.2, "the_cell's_moment_μB": 1, "moment_on_the_guest_μB": 0.03, "highest_filled_orbital": {"eV": -0.01, "percent_on_the_guest": 2}, "lowest_empty_orbital": {"eV": 4.17, "percent_on_the_guest": 4}}, "-1": {"nearest_atoms_Å": {"O": [2.42, 2.42, 2.43, 2.43, 2.56, 2.56, 2.56, 2.57], "Al": [3.01, 3.02]}, "guest_off_its_site_Å": 0.0, "largest_move_of_a_host_atom_Å": 0.13, "the_cell's_moment_μB": 0, "highest_filled_orbital": {"eV": 0.14, "percent_on_the_guest": 2}, "lowest_empty_orbital": {"eV": 8.4, "percent_on_the_guest": 1}}}}}, "structure": {"host": {"relaxed_in": "r²SCAN", "relaxed_by": "our DFT code", "cell": {"a": 12.01}, "sites": [["Y", "24c", 0.125, 0, 0.25], ["Al", "16a", 0, 0, 0], ["Al", "24d", 0.375, 0, 0.25], ["O", "96h", 0.0307, 0.0504, 0.649]], "starting_structure": "a measured one from the Crystallography Open Database"}, "defect_in_r²SCAN": {"supercell_vectors_Å": [[6.005, 6.005, -6.005], [6.005, 6.005, 6.005], [6.005, -6.005, -6.005]], "the_16_nearest_atoms_from_the_guest_by_charge_Å": {"+3, not settled": [["O", -1.9, 0.61, -1.29], ["O", 1.97, -1.27, 0.6], ["O", 0.26, 0.28, 2.42], ["O", -0.23, -2.45, -0.44], ["O", 0.39, -0.31, -2.47], ["O", 2.09, 1.45, 0.18], ["O", -0.2, 2.61, 0.23], ["O", -2.41, -1.0, 1.16], ["Al", -3.11, 0.01, -0.22], ["Al", 3.15, -0.11, 0.16], ["Al", 1.57, -2.99, -0.07], ["Al", -1.47, -0.01, -3.05], ["O", 2.2, 2.23, 1.47], ["Al", -1.42, 0.03, 3.16], ["Al", 1.5, 3.24, -0.21], ["Al", 1.52, 1.35, 2.95]], "0": [["O", 1.94, 1.24, -0.64], ["O", -1.98, 0.62, -1.24], ["O", 1.94, -1.28, 0.65], ["O", -2.08, -0.68, 1.25], ["O", 0.23, 0.34, 2.49], ["O", 0.26, -0.37, -2.48], ["O", -0.3, 2.49, 0.36], ["O", -0.3, -2.5, -0.35], ["Al", 2.98, -0.02, 0.01], ["Al", -3.11, 0.02, -0.09], ["Al", 1.49, 2.99, 0.0], ["Al", -1.52, -0.01, -3.0], ["Al", 1.49, -3.02, 0.01], ["Al", -1.5, 0.0, 3.11], ["Y", 1.48, 1.48, -2.98], ["Al", 1.47, 1.48, 3.02]], "-1": [["O", 1.98, -1.27, 0.65], ["O", -1.98, -0.65, 1.27], ["O", -1.98, 0.65, -1.27], ["O", 1.98, 1.27, -0.65], ["O", -0.28, 2.51, 0.37], ["O", -0.28, -2.51, -0.37], ["O", 0.28, 0.37, 2.51], ["O", 0.28, -0.36, -2.51], ["Al", -3.01, 0.0, 0.0], ["Al", 3.01, 0.0, 0.0], ["Al", 1.51, -3.01, 0.01], ["Al", -1.51, 0.01, -3.01], ["Al", 1.51, 3.01, -0.01], ["Al", -1.51, -0.01, 3.01], ["Y", -1.5, -2.98, 1.49], ["Y", 1.5, -1.49, 2.99]]}}}, "notes": {"on all the methods": ["Charges from +3 to −1 were calculated, in a supercell of 80 atoms whose images lie 10.4 Å apart. There, at one mean-value k-point, away from Γ, VASP relaxed 92 defect structures with PBEsol, and then, with r²SCAN, the best at each charge that the defect held. A relaxation stops, often at its first step in the second functional, once it is predicted to gain under 4 meV more in the first or 8 meV in the second (16 after its first step), and that gain is counted. One that runs out of steps may have up to 50 meV left. The size correction (after Kumagai and Oba) uses a static permittivity of 11.2. Of the structures in PBEsol, 16 began from random distortions, at charges of +1 and −1. Where PBEsol left other forms near the best there, the lowest few were relaxed in r²SCAN too. Last, at +3, +2 and +1, 42 in PBEsol began with two of the host's O atoms joined, which led to a lower state at a charge of +3 and +1. That stage, with its finds carried to nearby charges, lowered the first supercell's own state by 1.48 eV at +3 and 0.48 eV at +1.", "Only the nearest neighbours are listed, so longer bonds may be left out.", "Every value leaves out spin–orbit coupling, which in r²SCAN hardly changes the host's gap.", "The host was relaxed with its symmetry kept. On a coarser k-mesh that both codes took, VASP's gap with the supercell's PAW files differs from our DFT code's in HSE06 by +0.012 eV (+0.2%).", "DD-RSH-CAM's share of exact exchange comes from the electronic permittivity in r²SCAN, and wasn't made self-consistent. Fitted to the screening in the random-phase approximation on r²SCAN's bands, its inverse range is 1.45 Å⁻¹.", "The search can still miss a lower structure. In 91 settled defects of a random sample, twelve further random starting structures at each charge that they held lowered the least energy at some Fermi level by over 0.1 eV in 11, in r²SCAN's first supercell. The median of those falls was 0.4 eV (17% of the gap), and the largest 1.9 eV. Counting unstable charges too, 27 of 424 states fell by over 0.1 eV. This record's values include no such further random structures.", "At a charge of +1, the search's last stage replaced its earlier state, for a gain of under 0.5 eV. That earlier state could still be the lower in a larger supercell or a hybrid.", "To scale any error here, 0.1 eV is 1.6% of this crystal's gap in HSE06. The tests and other runs of ours that the methods' notes cite mostly used earlier builds of the programs."], "on r²SCAN": ["Aligned by the mean electrostatic potential, HSE06's valence-band top lies 0.83 eV below r²SCAN's, and its conduction-band bottom 0.31 eV above r²SCAN's, whose gap is 5.12 eV with the supercell's settings. Unless it is said below, a deep level stays put while those edges move, so its depth changes by that edge's shift.", "With r²SCAN, VASP also relaxed the states that are stable or nearly so in a larger supercell, of 160 atoms whose images lie 12.0 Å apart, and corrected them likewise. That changed their energies by −0.15 eV at +3, +0.08 eV at +1, 0.00 eV at 0 with the hole trapped and −0.03 eV at −1. The results include those changes, while the structures and the relaxation that follows a capture are the first cell's. Any other charge takes the change of the nearest one that was repeated without a trapped carrier. Counting from the valence-band top, the first cell alone gave (+3/+1) unsettled at 0.07 eV; (+1/0) unsettled at 0.21 eV; (0/−1) at 1.42 eV.", "At the level (0/−1) the hole is localised on a single O (one with 2 Al, 1 Sr and 1 Y neighbours). Its energy is taken from the orbital that it empties, in the distorted cell with that orbital filled, since r²SCAN would spread it out, and moves with the valence-band top from r²SCAN to HSE06.", "At a charge of −1, it has 8 O at 2.44 to 2.55 Å, where Y had 8 O at 2.31 to 2.44 Å. At a charge of +3, it has 8 O at 2.38 to 2.85 Å, where Y had 8 O at 2.31 to 2.44 Å, and 3 O atoms have moved 0.7 to 0.9 Å off their sites, and two O have formed a bond of 1.51 Å. At a charge of 0 the defect has the localised hole. 71% of its orbital is on one O, with 9% on another O nearby. The first O's 2 bonds to Al, of 1.76 to 1.91 Å, lengthen by between 0.07 and 0.16 Å, its bond to Y, of 2.40 Å, lengthens by 0.15 Å, and its bond to Sr, of 2.44 Å, lengthens by 0.08 Å.", "At a charge of +1 it or the atoms near it can rearrange, but the best such structure that was found misses being stable by 0.03 eV where it comes nearest: it has 8 O at 2.40 to 2.89 Å, where Y had 8 O at 2.31 to 2.44 Å, and 2 O atoms have moved 0.7 Å off their sites, and two O have formed a bond of 1.52 Å.", "At a charge of 0 the defect can capture an electron from the conduction-band bottom, which frees 4.86 eV. Of that relaxation, 0.41 eV is the correction for the cell's size, mostly for the ions' polarisation beyond it. The motion and its forces are only those within the cell. By the forces that set off that motion, the phonons' mean energy is 67 meV, and so the Huang–Rhys factor is 18. That makes the band 0.67 eV wide at half its height in the cold, and 0.73 eV at 300 K. The two states' parabolas cross 2.7 eV up, which is the classical barrier to capture without light. Any error in HSE06's gap passes into these energies. Stiff modes rule the phonons' mean energy, so the Huang–Rhys factor is a lower bound. The electron is taken from its band's edge, though by this method it first traps itself in this crystal, by perhaps 0.25 eV, which would lower the zero-phonon line by as much. In our tests of an earlier version of this method in GaN, emission peaks were 0.15 to 0.9 eV too low, or 4 to 26% of its gap.", "These further numbers aren't settled. A state at a charge of +2 isn't counted, since this method can't put a further, loosely held hole on the same footing as the trapped first one. If it is counted, then by r²SCAN's own states, at +3, +2, +1, 0 and −1, without the trapped one, the metastable (+3/+2) lies 1.11 eV above the valence-band top. A carrier in a wide orbital is counted from its band edge there, and moves with it from r²SCAN to HSE06. The energy of so spread a hole depends on the cell. At its one k-point, the perfect crystal's highest filled level lies 0.09 eV below the valence-band top.", "At a charge of +3, some of the holes are in a bond between the host's own O atoms. In r²SCAN the lowest such bond that we found in the perfect crystal, calculated likewise, has its own level (+2/0) 0.23 eV above the valence-band top. The defect's state in r²SCAN lies 0.10 eV higher than it would with such holes in such bonds far away, so they are taken as the host's, and that method counts no charge from +3 up. By this method a hole also traps itself in the perfect crystal, by 0.66 eV, so no more than the rest of its depth binds it to the defect. Whether a charge more positive than 0 is stable isn't known, since that turns on an energy that this method can't give.", "These numbers aren't settled, and are only for information. With the Fermi level at the valence-band top, the formation energy came out at 1.49 eV at a charge of +3 and 1.86 eV at +1. Counted from the valence-band top, the runs put the level (+3/0) at 0.17 eV.", "O₂ is taken as no richer than at 1000 K and 1 bar, and all else is at 0 K. With the Fermi level less than 2.87 eV below the conduction-band bottom its energy is below zero, so it would form until it had pushed the Fermi level back.", "HSE06 often makes so wide a gap too narrow, by a few tenths of an eV or, in the widest, by over 2 eV, so levels may lie further from one edge or both than is given, and one just inside the true gap may be missed. The edges' error also passes into the formation energies of charged states, and of those with a shallow or localised carrier.", "The chemical potentials rest on energies at 0 K in r²SCAN, by our DFT code, of the elements, the host and any competing phases, each relaxed within its symmetry and searched for lower magnetic states in small cells. Those phases were picked from lists of known and predicted crystals by earlier calculations and learned potentials' estimates, so one may have been missed. Unmeasured cells that seem to be only the host with a little of the guest weren't counted.", "Between the charges +3 and −1 this Sr's Bader charge changes by only 0.04 e, so the carriers that make that difference probably lie mostly on the host's atoms.", "This Sr has no valence electron left to give once the defect's charge is −1, so at +3 the further holes are on the host's atoms."], "on HSE06": ["Our DFT code then relaxed the perfect cell and seven of the defect's structures in HSE06, on the same lattice. The perfect cell's atoms moved by up to 0.01 Å, which gained 0.02 eV, and the defect's structures were given the same moves beforehand. The valence-band top and the gap of 6.28 eV are HSE06's by our DFT code for the crystal's own cell, whose atoms were relaxed likewise, but on a k-mesh and with its symmetry kept. That widened the gap by 0.03 eV.", "At a charge of +3, some of the holes are in a bond between the host's own O atoms. In HSE06 the lowest such bond that we found in the perfect crystal, calculated likewise, has its own level (+2/0) 0.34 eV above the valence-band top. The defect's state in HSE06 lies 0.13 eV higher than it would with such holes in such bonds far away, so they are taken as the host's, and that method counts no charge from +3 up. Whether a charge more positive than +1 is stable isn't known.", "At each structure's end our DFT code searched for a lower electronic state, with the net spin free. The atoms were held in that search, so it can miss a state that is lower only once they have moved. For the states that count it found none more than 0.03 eV lower.", "At a charge of 0 the defect was also relaxed from the structure and spin that it has in DD-RSH-CAM, which gave no clearly lower state that it holds tightly.", "With r²SCAN, VASP also relaxed the states that are stable or nearly so in a larger supercell, of 160 atoms whose images lie 12.0 Å apart, and corrected them likewise. That changed their energies by −0.15 eV at +3, +0.08 eV at +1, 0.00 eV at 0 and −0.03 eV at −1. HSE06 wasn't run in that cell, and its energies at those charges are given the same changes. Any other charge takes the change of the nearest one that was repeated without a trapped carrier. Where its own hole is spread and not trapped, that state takes the change of the one without it.", "As the Fermi level rises through the gap, the defect's charge seems to go from +3 to +1, then −1. (+3/+1) isn't settled: at a charge of +2, its electron might trap itself in so polar a crystal, and no distortion that would trap it was calculated. Whatever that state's energy, the charges +3 and +1 cross 0.28 eV above the valence-band top and 6.01 eV below the conduction-band bottom. The charge of +1 may not be stable at all, since the state at a charge of +2 may lie lower. (+1/−1) lies 0.87 eV above the valence-band top and 5.42 eV below the conduction-band bottom. It takes more than one electron at once (negative U), and there the charge 0 lies 0.13 eV higher.", "Counting from the valence-band top, the study from r²SCAN's energies, in HSE06's gap of 6.25 eV on r²SCAN's structure, has (+3/0) unsettled at 0.17 eV; (0/−1) at 1.40 eV. That study's energy at a charge of 0 isn't plain r²SCAN's, whose self-interaction tends to spread a carrier. The trapped hole's energy is taken from its orbital, as calculated in the same structure without that carrier. Not all of that study's levels are settled.", "At a charge of −1, it has 8 O at 2.43 to 2.55 Å, where Y had 8 O at 2.30 to 2.44 Å. At a charge of +3, it has 8 O at 2.37 to 2.88 Å, where Y had 8 O at 2.30 to 2.44 Å, and 3 O atoms have moved 0.7 to 0.9 Å off their sites, and two O have formed a bond of 1.46 Å.", "The defect's own relaxation in HSE06 gained 0.09 eV at +3, 0.05 eV at +1, 0.01 eV at 0 and 0.00 eV at −1. With self-interaction taken out, the study in r²SCAN traps a hole 1.40 eV from the valence-band top, at a charge of 0. Methods can differ by half an eV or more on such a carrier, even on one structure.", "The following capture's numbers are only for information, and aren't settled, since one of its two states isn't counted as stable. At a charge of 0 the defect can capture an electron from the conduction-band bottom, which frees 5.54 eV. Of that relaxation, 0.37 eV is the correction for the cell's size, mostly for the ions' polarisation beyond it. The motion and its forces are only those within the cell. By the forces that set off that motion, the phonons' mean energy is 67 meV, and so the Huang–Rhys factor is 18. That makes the band 0.67 eV wide at half its height in the cold, and 0.73 eV at 300 K. The two states' parabolas cross 3.8 eV up, which is the classical barrier to capture without light. Any error in HSE06's gap passes into these energies. This capture is at the level (0/−1), 0.74 eV above the valence-band top and 5.54 eV below the conduction-band bottom. That isn't among the levels above, since the state at a charge of 0 misses being stable by 0.13 eV where it comes nearest. In that state, with one unpaired electron and 69% of the atoms' spin on one O, it has 8 O at 2.40 to 2.55 Å, where Y had 8 O at 2.30 to 2.44 Å.", "These further numbers aren't settled. A state at a charge of +2 isn't counted, since a carrier is held only weakly or loosely, and a distortion that wasn't calculated might trap it. If it is counted, then by HSE06's own states, at +3, +2, +1, 0 and −1, the metastable (+3/+2) lies 0.81 eV above the valence-band top, and the uncounted state at a charge of +2 misses being stable by 0.53 eV.", "HSE06 often makes so wide a gap too narrow, by a few tenths of an eV or, in the widest, by over 2 eV, so levels may lie further from one edge or both than is given, and one just inside the true gap may be missed.", "This Sr has no valence electron left to give once the defect's charge is −1, so at +1 and +3 the further holes are on the host's atoms."], "on DD-RSH-CAM": ["Our DFT code then relaxed the perfect cell and six of the defect's structures in DD-RSH-CAM, on the same lattice. The perfect cell's atoms moved by up to 0.02 Å, which gained 0.08 eV, and the defect's structures were given the same moves beforehand. The valence-band top and the gap of 8.08 eV are DD-RSH-CAM's by our DFT code for the crystal's own cell, whose atoms were relaxed likewise, but on a k-mesh and with its symmetry kept. That widened the gap by 0.01 eV. DD-RSH-CAM's share of exact exchange falls from 100% at short range to 29% at long range, which is the inverse of the crystal's electronic permittivity, and is half way between at 0.3 Å.", "At a charge of +3, some of the holes are in a bond between the host's own O atoms. In DD-RSH-CAM the lowest such bond that we found in the perfect crystal, calculated likewise, has its own level (+2/0) 1.56 eV above the valence-band top. The defect's state in DD-RSH-CAM lies 0.08 eV higher than it would with such holes in such bonds far away, so they are taken as the host's, and that method counts no charge from +3 up. Whether a charge more positive than +1 is stable isn't known.", "At each structure's end our DFT code searched for a lower electronic state, with the net spin free. The atoms were held in that search, so it can miss a state that is lower only once they have moved. For the states that count it found none more than 0.03 eV lower.", "With r²SCAN, VASP also relaxed the states that are stable or nearly so in a larger supercell, of 160 atoms whose images lie 12.0 Å apart, and corrected them likewise. That changed their energies by −0.15 eV at +3, +0.08 eV at +1, 0.00 eV at 0 and −0.03 eV at −1. DD-RSH-CAM wasn't run in that cell, and its energies at those charges are given the same changes. Any other charge takes the change of the nearest one that was repeated without a trapped carrier. Where its own hole is spread and not trapped, that state takes the change of the one without it.", "As the Fermi level rises through the gap, the defect's charge seems to go from +3 to +1, then 0, then −1. (+3/+1) isn't settled, and came out 1.52 eV above the valence-band top and 6.56 eV below the conduction-band bottom. It takes more than one electron at once (negative U), and there the charge +2 lies 0.42 eV higher. (+1/0) lies 2.05 eV above the valence-band top and 6.03 eV below the conduction-band bottom. (0/−1) lies 2.12 eV above the valence-band top and 5.96 eV below the conduction-band bottom.", "Counting from the valence-band top, the study from r²SCAN's energies, in HSE06's gap of 6.3 eV, has (+3/0) unsettled at 0.17 eV; (0/−1) at 1.40 eV. That puts (0/−1) 4.86 eV below HSE06's conduction-band bottom. That study's energy at a charge of 0 isn't plain r²SCAN's, whose self-interaction tends to spread a carrier. The trapped hole's energy is taken from its orbital, as calculated in the same structure without that carrier. Not all of that study's levels are settled.", "At a charge of −1, it has 8 O at 2.42 to 2.57 Å, where Y had 8 O at 2.30 to 2.46 Å. At a charge of 0, with one unpaired electron and 83% of the atoms' spin on one O, it has 8 O at 2.37 to 2.56 Å, where Y had 8 O at 2.30 to 2.46 Å. At a charge of +3, it has 8 O at 2.38 to 2.88 Å, where Y had 8 O at 2.30 to 2.46 Å, and 3 O atoms have moved 0.8 to 0.9 Å off their sites, and two O have formed a bond of 1.44 Å.", "The defect's own relaxation in DD-RSH-CAM gained 0.24 eV at +3, 0.76 eV at +2, 0.18 eV at +1, 0.76 eV at 0 and 0.00 eV at −1. With self-interaction taken out, the study in r²SCAN traps a hole 1.40 eV from the valence-band top, at a charge of 0. Methods can differ by half an eV or more on such a carrier, even on one structure.", "At a charge of 0 the defect can capture an electron from the conduction-band bottom, which frees 5.96 eV. The atoms then move, by 2.3 amu^½ Å in mass-weighted distance, and give 1.45 eV to phonons, so the emission peaks at 4.50 eV. Of that relaxation, 0.39 eV is the correction for the cell's size, mostly for the ions' polarisation beyond it. The motion and its forces are only those within the cell. By the forces that set off that motion, the phonons' mean energy is 68 meV, and so the Huang–Rhys factor is 21. That makes the band 0.74 eV wide at half its height in the cold, and 0.80 eV at 300 K. The two states' parabolas cross 3.5 eV up, which is the classical barrier to capture without light. Any error in DD-RSH-CAM's gap passes into these energies. Stiff modes rule the phonons' mean energy, so the Huang–Rhys factor is a lower bound. This hybrid's light, as it's calculated here, wasn't checked against measurement.", "The charge 0 is stable by only 0.04 eV, which is within this method's error, so it may not be stable at all. In the study in r²SCAN, the last hole at a charge of +1 is bound hardly more deeply, if at all, than one that traps itself in the perfect crystal, which gains 0.66 eV with its self-interaction avoided. So it may belong or pass to the host, and that charge may not be stable. In our tests on oxides of Zn, Cd or main-group metals, DD-RSH-CAM's gap was usually wider than the measured one, in nine of them by 0.7 eV on average. So this gap may be too wide, and levels may lie nearer one edge or both than is given.", "The search can miss holes that are trapped on separate anions, and the hybrid was given a further start for them only where its notes say so, on one choice of atoms. So a state with several holes may lie lower than any here, by some tenths of an eV or more, which would move or add levels on the valence band's side.", "This Sr has no valence electron left to give once the defect's charge is −1, so at +1 and +3 the further holes are on the host's atoms."]}, "run_times": ["HSE06 single point, with a search for lower states, in our DFT code, 2 runs (80 atoms): 149 to 205 s each on 8 vCPUs (AMD EPYC, Intel Xeon).", "HSE06 relaxation, with a search for lower states, in our DFT code, 8 runs (80 atoms): 130 to 1,789 s each on 8 vCPUs (AMD EPYC, Intel Xeon).", "HSE06 band edges of the host in our DFT code (80 atoms): 66 s on 16 vCPUs (AMD EPYC).", "HSE06 relaxation of the host's own cell in our DFT code (80 atoms): 94 s on 8 vCPUs (AMD EPYC).", "HSE06 band edges of the host in our DFT code (80 atoms): 434 s on 8 vCPUs (Intel Xeon).", "DD-RSH-CAM single point, with a search for lower states, in our DFT code, 2 runs (80 atoms): 184 to 325 s each on 8 vCPUs (AMD EPYC, Intel Xeon).", "DD-RSH-CAM relaxation, with a search for lower states, in our DFT code, 7 runs (80 atoms): 237 to 4,588 s each on 8 vCPUs (AMD EPYC, Intel Xeon).", "DD-RSH-CAM band edges of the host in our DFT code (80 atoms): 80 s on 16 vCPUs (AMD EPYC).", "DD-RSH-CAM relaxation of the host's own cell in our DFT code (80 atoms): 570 s on 8 vCPUs (Intel Xeon).", "DD-RSH-CAM band edges of the host in our DFT code (80 atoms): 540 s on 8 vCPUs (Intel Xeon).", "HSE06 single point of a reference in our DFT code, 2 runs (1 to 2 atoms): 17 to 32 s each on 8 vCPUs (AMD EPYC).", "r²SCAN single point, with a search for lower states, in our DFT code, 4 runs (80 atoms): 44 to 220 s each on 8 vCPUs (AMD EPYC, Intel Xeon).", "r²SCAN single point of a reference in our DFT code, 2 runs (1 to 2 atoms): 3 to 11 s each on 8 vCPUs (AMD EPYC, Intel Xeon)."]}